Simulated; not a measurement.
{"formula": "AgBO2", "space_group": "C2/c", "property": "band gap", "method": {"name": "HSE06, without phonons or spin–orbit coupling, but for the values that name the coupling", "program": "dft", "known_error": "In our tests on 80 compounds of Cu or Ag, HSE06 missed the measured gap by 0.35 eV on average, and was usually too narrow."}, "notes": ["HSE06's band edges were sought on its k-mesh, at points where the ground state's bands lie at or near their edges, and where its own levels pointed to a narrower gap. So a place that symmetry doesn't fix is usually taken from those bands, and is only rough.", "Coordinates of k are in the reciprocal axes of the conventional cell."], "caution": "The crystal's structure or ground state is in some doubt; see the notes after the results.", "values": {"band_gap_eV": 3.19, "gap_type": "indirect", "valence_top_at": "near k = (0.14, 0, 0.12)", "conduction_bottom_at": "Γ", "least_direct_gap_eV": 3.28, "least_direct_gap_at": "Γ", "band_gap_with_spin_orbit_eV": 3.18}, "structure": {"cell": {"a": 6.25, "b": 8.13, "c": 4.022, "beta": 110.76}, "sites": [["Ag", "4e", 0, 0.1245, 0.25], ["B", "4e", 0, 0.5022, 0.25], ["O", "8f", 0.1294, 0.4054, 0.5698]], "relaxed_in": "r²SCAN+rVV10", "starting_structure": "a calculated one from the Alexandria database"}, "ground_state": {"method": "r²SCAN+rVV10", "program": "dft", "energy_above_hull_meV_per_atom": 87, "band_gap_eV": 1.97, "magnetic_order": "none"}, "notes_on_the_results": {"notes": ["At their nearest, the two edges' k-points lie 0.29 Å⁻¹ apart.", "The gap with spin–orbit coupling is HSE06's, less the 0.01 eV that the coupling takes from the gap in r²SCAN on this structure.", "The remaining notes are on the crystal's structure and ground state.", "Another structure of this formula, one from the Materials Project in space group Pbcn, lies 85 meV per atom below the crystal."]}, "run_times": {"this_property": ["HSE06 single point with band energies (8 atoms, 96 k-points, bands at 1 k-point): 16 s on 16 vCPUs (AMD EPYC).", "r²SCAN single point, 2 runs (8 atoms): 8 s (96 k-points) and 12 s (441 k-points) on 4 vCPUs (AMD EPYC).", "r²SCAN single point with band energies, 3 runs (8 atoms, 96 k-points): from 7 s (bands at 10 k-points) to 14 s (bands at 173 k-points) on 4 vCPUs (AMD EPYC), summing to 29 s.", "r²SCAN+SOC single point with band energies (8 atoms, 96 k-points, with a search for the band edges over many further k-points): 12 s on 16 vCPUs (AMD EPYC).", "Together these used 11 vCPU-minutes.", "Of these, the runs added for a study of the band edges with spin–orbit coupling (methods run: r²SCAN, r²SCAN+SOC) used 6.5 vCPU-minutes.", "A calculation may also rest on runs that weren't added for it."]}}